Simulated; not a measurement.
{"material": "TiAl on β-Ga₂O₃(001)", "family": "contacts to zinc oxide and gallium oxide", "design": {"semiconductor": "beta-Ga2O3", "face": "(001)", "contact": "TiAl"}, "name": "TiAl on β-Ga₂O₃(001)", "semiconductor": "beta-Ga2O3", "semiconductor_face": "(001)", "contact": "TiAl", "contact_structure": "L1₀", "contact_space_group": "P4/mmm", "spin": "none, so any magnetic order is left out", "terminating_element": null, "segregated_element": null, "method": "Periodic cells of alternating semiconductor and contact, each with two interfaces and its own orientation of the contact, which takes the strain. The learned potential PET-MAD chose each cell's endings and arrangement. The DFT code then relaxed all but the semiconductor's middle in r²SCAN (PAW, 480 eV). A barrier joins r²SCAN's Fermi level to the bulk's HSE06 band edges through the electrostatic potential in that middle. It and the interface energy are means of the cell's two interfaces. The interface energy is against the bulk semiconductor and the strained contact, whose strain energy is the learned potential's, at the chemical potentials given, which are in the middle of any range that is left free, and against the pure element for any added atoms. That with no reservoir has each cell at the potentials that favour it least, of those that the two crystals allow. A relaxation has settled once its forces are under 0.12 eV/Å and the next step promises under 0.03 eV, or once they are under 0.35 eV/Å and two steps have gained under 0.03 eV.", "check_against_measurements": {"summary": "This method failed its comparison with measurements on such contacts. Against published electron barriers of 28 contacts on ZnO and β-Ga₂O₃, it was 0.57 eV off (root mean square), and 0.28 eV too low on average. The difference between two contacts was 0.75 eV off, which is worse than the 0.25 eV of predicting none, as it makes barriers vary with the metal far more than measured ones do. Compounds and interface energies are unchecked. That comparison came before the search was made to favour stoichiometric faces, and a rerun of most of its cases was still worse than predicting none. The calculated gaps of ZnO and β-Ga₂O₃ are only 2.50 and 4.19 eV, against a measured 3.35 (as quoted in Allen's thesis, University of Canterbury, 2008) and 4.88 (as quoted by Mock et al., Physical Review B 96, 245205, 2017), so hole barriers are probably too low. So these values are this method's, and aren't known to be a real contact's.", "properties": {}}, "notes": ["every interface is clean and at 0 K; the search lets the outer 3 to 4 Å of each crystal mix, which for a reactive metal can take up most or all of the contact, as that may be only 11 Å thick", "the search is short and can miss the lowest arrangement, and the barriers have no image lowering or band bending", "the k-mesh is shifted to leave out the zone's centre, so states at a band's very edge aren't sampled; a negative barrier means that the Fermi level lies in the band, and its size is rough", "in choosing the cells, any more or less O than a stoichiometric face has was priced at whichever end of the semiconductor's range of chemical potentials favours it least"], "caution": "Some of these results are doubtful; see the notes after them.", "electron_barrier_eV": -0.11, "hole_barrier_eV": 4.3, "hse06_band_gap_eV": 4.19, "interface_energy_J_per_m2": -2.14, "interface_energy_with_no_reservoir_J_per_m2": 0.23, "values_are": "means over the cells", "cells_without_a_result": 0, "barrier_standard_error_eV": 0.14, "barrier_standard_error_is": "from the 0.27 eV by which such a contact's cells usually scatter", "chemical_potentials_against_the_elements_eV": {"Ga": -2.61, "O": -1.74, "Ti": -0.45, "Al": -0.45}, "cells": [{"contact_face": "(001)", "contact_strains_percent": [5.9, -4.7], "area_angstrom2": 55.9, "formula": "Al21Ga48O82Ti25", "electron_barrier_eV": -0.07, "hole_barrier_eV": 4.25, "interface_energy_J_per_m2": -2.92, "rough_electron_barriers_at_the_semiconductors_upper_and_lower_faces_from_the_field_in_its_middle_eV": [-0.12, -0.01], "k_mesh": [4, 4, 1], "largest_force_eV_per_angstrom": 0.083, "relaxation_settled": true, "thickest_mixed_layer_angstrom": 1.2, "contact_atoms": 46, "contact_atoms_over_3.6_angstrom_from_the_semiconductors": 21, "structure_from_the_learned_potential": {"lattice_angstrom": [[-1.519, 6.128, 0.0], [-9.115, 0.0, 0.0], [2.736, -2.297, 37.718]], "species": ["Al", "Al", "Al", "Al", "Al", "Al", "Al", "O", "O", "Ti", "Ti", "Ti", "Ti", "O", "O", "O", "O", "O", "O", "Ga", "Ga", "O", "Ga", "O", "O", "Ga", "Ga", "Ga", "O", "O", "O", "O", "O", "O", "Ga", "Ga", "Ga", "O", "O", "O", "Ga", "Ga", "Ga", "O", "O", "O", "O", "O", "O", "Ga", "Ga", "Ga", "O", "O", "O", "Ga", "Ga", "Ga", "O", "O", "O", "O", "O", "O", "Ga", "Ga", "Ga", "O", "O", "O", "Ga", "Ga", "Ga", "O", "O", "O", "O", "O", "O", "Ga", "Ga", "Ga", "O", "O", "O", "Ga", "Ga", "Ga", "O", "O", "O", "O", "O", "O", "Ga", "Ga", "Ga", "O", "O", "O", "Ga", "Ga", "Ga", "O", "O", "O", "O", "O", "O", "Ga", "Ga", "Ga", "O", "O", "O", "Ga", "Ga", "Ga", "O", "O", "O", "O", "O", "O", "Ga", "Ga", "Ga", "O", "Ga", "O", "Ga", "O", "Ga", "O", "O", "O", "O", "O", "O", "Ti", "Ti", "Ti", "Ti", "Ti", "Ti", "O", "O", "Ti", "Al", "Al", "Al", "Al", "Al", "Al", "Al", "Ti", "Ti", "Ti", "Ti", "Ti", "Ti", "Ti", "Al", "Al", "Al", "Al", "Al", "Al", "Al", "Ti", "Ti", "Ti", "Ti", "Ti", "Ti", "Ti"], "cartesian_positions_angstrom": [[-1.869, 4.511, -14.895], [-8.235, 3.578, -14.88], [-5.477, 2.712, -14.86], [-8.881, 0.954, -14.853], [-4.76, 5.411, -14.745], [-6.055, -0.026, -14.734], [-2.586, 1.864, -14.659], [-1.57, 5.849, -13.457], [-5.707, 2.475, -13.055], [-4.54, 1.03, -12.69], [-6.117, 4.374, -12.567], [-9.121, 5.242, -12.304], [-3.131, 5.35, -12.273], [-1.554, 4.158, -11.75], [-7.795, 3.997, -11.682], [-4.387, 4.094, -11.647], [-4.535, 0.107, -10.95], [-7.588, 0.157, -10.787], [-1.521, 0.187, -10.737], [-1.527, 3.303, -10.123], [-7.621, 3.243, -10.009], [-6.058, 2.294, -9.999], [-4.539, 3.307, -9.986], [-3.04, 2.28, -9.979], [-9.149, 2.283, -9.898], [-6.05, 0.394, -9.589], [-3.056, 0.418, -9.533], [-9.113, 0.421, -9.477], [-1.524, 4.676, -8.858], [-7.573, 4.684, -8.854], [-4.573, 4.706, -8.819], [-4.566, 0.626, -8.213], [-7.582, 0.613, -8.173], [-1.526, 0.609, -8.14], [-9.112, 4.851, -7.409], [-6.081, 4.853, -7.395], [-3.038, 4.864, -7.386], [-6.078, 2.921, -7.215], [-3.047, 2.93, -7.21], [-9.104, 2.93, -7.183], [-4.56, 1.938, -6.818], [-1.52, 1.956, -6.81], [-7.592, 1.931, -6.805], [-1.513, 5.204, -6.281], [-7.594, 5.216, -6.283], [-4.566, 5.216, -6.275], [-7.595, 1.476, -5.057], [-4.559, 1.483, -5.068], [-1.521, 1.489, -5.061], [-1.519, 4.751, -4.484], [-7.596, 4.751, -4.484], [-4.557, 4.751, -4.484], [-9.115, 3.757, -4.196], [-6.076, 3.757, -4.196], [-3.038, 3.757, -4.196], [-9.115, 1.848, -3.866], [-6.076, 1.848, -3.866], [-3.038, 1.848, -3.866], [-1.519, 6.085, -3.178], [-7.596, 6.085, -3.178], [-4.557, 6.085, -3.178], [-7.596, 2.013, -2.462], [-4.557, 2.013, -2.462], [-1.519, 2.013, -2.462], [-7.596, 0.123, -1.775], [-4.557, 0.123, -1.775], [-1.519, 0.123, -1.775], [-9.115, 4.341, -1.445], [-6.076, 4.341, -1.445], [-3.038, 4.341, -1.445], [-7.596, 3.348, -1.156], [-4.557, 3.348, -1.156], [-1.519, 3.348, -1.156], [-9.115, 0.476, -0.616], [-6.076, 0.476, -0.616], [-3.038, 0.476, -0.616], [-7.596, 2.88, 0.616], [-4.557, 2.88, 0.616], [-1.519, 2.88, 0.616], [-9.115, 0.008, 1.156], [-6.076, 0.008, 1.156], [-3.038, 0.008, 1.156], [-9.115, 5.143, 1.445], [-6.076, 5.143, 1.445], [-3.038, 5.143, 1.445], [-9.115, 3.233, 1.775], [-6.076, 3.233, 1.775], [-3.038, 3.233, 1.775], [-9.115, 1.343, 2.462], [-6.076, 1.343, 2.462], [-3.038, 1.343, 2.462], [-7.596, 3.399, 3.178], [-4.557, 3.399, 3.178], [-1.519, 3.399, 3.178], [-7.596, 1.509, 3.866], [-4.557, 1.509, 3.866], [-1.519, 1.509, 3.866], [-9.115, 5.727, 4.196], [-6.076, 5.727, 4.196], [-3.038, 5.727, 4.196], [-7.596, 4.734, 4.484], [-4.557, 4.734, 4.484], [-1.519, 4.734, 4.484], [-9.113, 1.871, 5.056], [-6.077, 1.859, 5.066], [-3.04, 1.88, 5.064], [-7.59, 4.277, 6.269], [-4.554, 4.277, 6.289], [-1.526, 4.267, 6.28], [-9.112, 1.412, 6.807], [-6.075, 1.4, 6.82], [-3.04, 1.428, 6.817], [-1.525, 0.436, 7.182], [-4.547, 0.432, 7.218], [-7.601, 0.423, 7.22], [-9.109, 4.619, 7.386], [-6.079, 4.629, 7.4], [-3.04, 4.644, 7.405], [-9.09, 2.747, 8.137], [-6.062, 2.739, 8.153], [-3.045, 2.734, 8.212], [-7.575, 4.799, 8.806], [-1.55, 4.806, 8.823], [-4.535, 4.822, 8.878], [-7.631, 2.924, 9.51], [-4.578, 2.946, 9.539], [-1.544, 2.981, 9.574], [-1.395, 1.091, 9.912], [-2.938, 0.106, 10.034], [-4.529, 1.035, 10.063], [-10.541, 6.144, 10.058], [-7.492, 1.021, 10.084], [-7.515, 6.049, 10.135], [-9.173, 3.363, 10.691], [-6.102, 3.273, 10.699], [-3.127, 3.276, 10.905], [-7.554, 5.222, 11.846], [-1.391, 5.627, 11.868], [-2.727, 0.109, 11.913], [-6.504, 3.247, 12.52], [-3.568, 2.178, 12.533], [-9.397, 3.88, 12.576], [-3.118, 4.689, 12.804], [-0.979, 1.07, 12.9], [-7.253, 0.373, 12.923], [-8.25, 2.139, 12.93], [-5.482, 1.474, 12.941], [-5.882, 5.774, 13.04], [-2.016, 3.001, 14.742], [-4.825, 3.921, 14.805], [-7.733, 4.781, 14.893], [-10.508, 5.596, 14.899], [-8.365, 2.166, 14.911], [-5.478, 1.315, 14.937], [-2.629, 0.406, 14.958], [-7.258, 0.416, 16.839], [-0.959, 1.287, 16.881], [-3.769, 2.177, 16.894], [-6.571, 3.032, 16.839], [-9.399, 3.896, 16.897], [-3.089, 4.761, 16.902], [-5.924, 5.669, 16.864], [-7.674, 4.792, 18.886], [-10.499, 5.671, 18.911], [-2.665, 0.401, 18.916], [-5.509, 1.275, 18.889], [-8.315, 2.151, 18.896], [-2.028, 3.037, 18.912], [-4.836, 3.906, 18.898], [-7.251, 0.393, 20.977], [-0.907, 1.303, 20.971], [-3.721, 2.137, 20.917], [-6.557, 3.027, 20.864], [-9.423, 3.928, 20.892], [-3.14, 4.807, 20.98], [-5.963, 5.637, 20.919]]}, "structure_relaxed_in_r2scan": {"lattice_angstrom": [[-1.519, 6.128, 0.0], [-9.115, 0.0, 0.0], [2.72, -2.172, 37.686]], "species": ["Al", "Al", "Al", "Al", "Al", "Al", "Al", "O", "O", "Ti", "Ti", "Ti", "Ti", "O", "O", "O", "O", "O", "O", "Ga", "Ga", "O", "Ga", "O", "O", "Ga", "Ga", "Ga", "O", "O", "O", "O", "O", "O", "Ga", "Ga", "Ga", "O", "O", "O", "Ga", "Ga", "Ga", "O", "O", "O", "O", "O", "O", "Ga", "Ga", "Ga", "O", "O", "O", "Ga", "Ga", "Ga", "O", "O", "O", "O", "O", "O", "Ga", "Ga", "Ga", "O", "O", "O", "Ga", "Ga", "Ga", "O", "O", "O", "O", "O", "O", "Ga", "Ga", "Ga", "O", "O", "O", "Ga", "Ga", "Ga", "O", "O", "O", "O", "O", "O", "Ga", "Ga", "Ga", "O", "O", "O", "Ga", "Ga", "Ga", "O", "O", "O", "O", "O", "O", "Ga", "Ga", "Ga", "O", "O", "O", "Ga", "Ga", "Ga", "O", "O", "O", "O", "O", "O", "Ga", "Ga", "Ga", "O", "Ga", "O", "Ga", "O", "Ga", "O", "O", "O", "O", "O", "O", "Ti", "Ti", "Ti", "Ti", "Ti", "Ti", "O", "O", "Ti", "Al", "Al", "Al", "Al", "Al", "Al", "Al", "Ti", "Ti", "Ti", "Ti", "Ti", "Ti", "Ti", "Al", "Al", "Al", "Al", "Al", "Al", "Al", "Ti", "Ti", "Ti", "Ti", "Ti", "Ti", "Ti"], "cartesian_positions_angstrom": [[-1.864, 4.383, -14.883], [-8.244, 3.45, -14.816], [-5.417, 2.538, -14.909], [-8.843, 0.832, -14.849], [-4.726, 5.288, -14.776], [-6.065, -0.171, -14.761], [-2.565, 1.72, -14.682], [-1.616, 5.73, -13.518], [-5.57, 2.353, -13.101], [-4.496, 0.864, -12.734], [-6.21, 4.138, -12.768], [-9.082, 5.193, -12.386], [-3.149, 5.266, -12.274], [-1.578, 4.115, -11.769], [-7.701, 4.082, -11.581], [-4.542, 4.159, -11.616], [-4.531, 0.296, -10.851], [-7.585, 0.145, -10.775], [-1.534, 0.174, -10.719], [-1.521, 3.329, -10.132], [-7.624, 3.283, -9.956], [-6.08, 2.339, -9.867], [-4.558, 3.329, -9.994], [-3.033, 2.353, -9.863], [-9.147, 2.312, -9.864], [-6.058, 0.424, -9.627], [-3.056, 0.461, -9.543], [-9.098, 0.425, -9.552], [-1.514, 4.695, -8.832], [-7.582, 4.724, -8.794], [-4.576, 4.727, -8.787], [-4.56, 0.645, -8.148], [-7.602, 0.635, -8.14], [-1.52, 0.63, -8.119], [-9.115, 4.897, -7.41], [-6.08, 4.901, -7.391], [-3.038, 4.896, -7.404], [-6.082, 2.966, -7.111], [-3.044, 2.97, -7.113], [-9.106, 2.97, -7.117], [-4.561, 1.966, -6.811], [-1.518, 1.974, -6.817], [-7.596, 1.953, -6.807], [-1.518, 5.229, -6.256], [-7.598, 5.248, -6.248], [-4.56, 5.241, -6.246], [-7.596, 1.499, -5.032], [-4.558, 1.504, -5.036], [-1.518, 1.51, -5.038], [-1.519, 4.751, -4.484], [-7.596, 4.751, -4.484], [-4.557, 4.751, -4.484], [-9.115, 3.757, -4.196], [-6.076, 3.757, -4.196], [-3.038, 3.757, -4.196], [-9.115, 1.848, -3.866], [-6.076, 1.848, -3.866], [-3.038, 1.848, -3.866], [-1.519, 6.085, -3.178], [-7.596, 6.085, -3.178], [-4.557, 6.085, -3.178], [-7.596, 2.013, -2.462], [-4.557, 2.013, -2.462], [-1.519, 2.013, -2.462], [-7.596, 0.123, -1.775], [-4.557, 0.123, -1.775], [-1.519, 0.123, -1.775], [-9.115, 4.341, -1.445], [-6.076, 4.341, -1.445], [-3.038, 4.341, -1.445], [-7.596, 3.348, -1.156], [-4.557, 3.348, -1.156], [-1.519, 3.348, -1.156], [-9.115, 0.476, -0.616], [-6.076, 0.476, -0.616], [-3.038, 0.476, -0.616], [-7.596, 2.88, 0.616], [-4.557, 2.88, 0.616], [-1.519, 2.88, 0.616], [-9.115, 0.008, 1.156], [-6.076, 0.008, 1.156], [-3.038, 0.008, 1.156], [-9.115, 5.143, 1.445], [-6.076, 5.143, 1.445], [-3.038, 5.143, 1.445], [-9.115, 3.233, 1.775], [-6.076, 3.233, 1.775], [-3.038, 3.233, 1.775], [-9.115, 1.343, 2.462], [-6.076, 1.343, 2.462], [-3.038, 1.343, 2.462], [-7.596, 3.399, 3.178], [-4.557, 3.399, 3.178], [-1.519, 3.399, 3.178], [-7.596, 1.509, 3.866], [-4.557, 1.509, 3.866], [-1.519, 1.509, 3.866], [-9.115, 5.727, 4.196], [-6.076, 5.727, 4.196], [-3.038, 5.727, 4.196], [-7.596, 4.734, 4.484], [-4.557, 4.734, 4.484], [-1.519, 4.734, 4.484], [-9.114, 1.856, 5.032], [-6.077, 1.848, 5.041], [-3.04, 1.866, 5.038], [-7.59, 4.267, 6.246], [-4.555, 4.27, 6.265], [-1.525, 4.26, 6.258], [-9.116, 1.41, 6.811], [-6.078, 1.402, 6.823], [-3.042, 1.429, 6.82], [-1.528, 0.418, 7.114], [-4.55, 0.416, 7.142], [-7.602, 0.406, 7.149], [-9.109, 4.6, 7.393], [-6.082, 4.612, 7.404], [-3.041, 4.623, 7.408], [-9.084, 2.748, 8.108], [-6.063, 2.744, 8.126], [-3.052, 2.743, 8.172], [-7.585, 4.802, 8.776], [-1.551, 4.802, 8.802], [-4.546, 4.819, 8.844], [-7.65, 2.938, 9.555], [-4.6, 2.951, 9.577], [-1.571, 2.985, 9.619], [-1.413, 1.082, 9.84], [-2.954, 0.106, 10.014], [-4.54, 1.031, 9.969], [-10.559, 6.151, 10.044], [-7.513, 1.023, 10.001], [-7.532, 6.071, 10.106], [-9.178, 3.348, 10.686], [-6.121, 3.253, 10.707], [-3.12, 3.235, 10.865], [-7.55, 5.271, 11.79], [-1.404, 5.635, 11.83], [-2.743, 0.052, 11.857], [-6.52, 3.246, 12.606], [-3.59, 2.204, 12.614], [-9.387, 3.903, 12.639], [-3.121, 4.687, 12.813], [-0.989, 1.062, 12.892], [-7.247, 0.352, 12.926], [-8.28, 2.116, 12.948], [-5.474, 1.458, 12.971], [-5.863, 5.726, 13.045], [-2.023, 3.005, 14.774], [-4.798, 3.925, 14.854], [-7.706, 4.772, 14.883], [-10.502, 5.59, 14.893], [-8.363, 2.156, 14.906], [-5.468, 1.304, 14.934], [-2.609, 0.38, 14.944], [-7.249, 0.409, 16.809], [-0.945, 1.279, 16.847], [-3.747, 2.16, 16.893], [-6.564, 3.021, 16.829], [-9.398, 3.889, 16.871], [-3.086, 4.758, 16.935], [-5.916, 5.659, 16.841], [-7.656, 4.78, 18.855], [-10.477, 5.666, 18.892], [-2.659, 0.4, 18.895], [-5.509, 1.259, 18.87], [-8.313, 2.145, 18.873], [-2.005, 3.017, 18.897], [-4.836, 3.902, 18.879], [-7.261, 0.385, 20.987], [-0.894, 1.319, 20.972], [-3.733, 2.121, 20.908], [-6.553, 2.997, 20.828], [-9.394, 3.936, 20.85], [-3.115, 4.797, 20.969], [-5.963, 5.626, 20.913]]}}, {"contact_face": "(001)", "contact_strains_percent": [-2.5, -3.3], "area_angstrom2": 74.5, "formula": "Al30Ga65O107Ti38", "electron_barrier_eV": -0.08, "hole_barrier_eV": 4.27, "interface_energy_J_per_m2": -1.83, "rough_electron_barriers_at_the_semiconductors_upper_and_lower_faces_from_the_field_in_its_middle_eV": [0.14, -0.3], "k_mesh": [4, 2, 1], "largest_force_eV_per_angstrom": 0.106, "relaxation_settled": true, "thickest_mixed_layer_angstrom": 1.5, "contact_atoms": 68, "contact_atoms_over_3.6_angstrom_from_the_semiconductors": 31, "structure_from_the_learned_potential": {"lattice_angstrom": [[-6.077, 0.0, 0.0], [0.0, -12.256, 0.0], [1.08, -2.66, 38.885]], "species": ["Al", "Al", "Al", "Al", "Al", "Al", "Al", "Al", "Al", "Al", "Ti", "Ti", "Ti", "Ti", "Ti", "Ti", "O", "O", "Ti", "Ti", "O", "O", "O", "O", "O", "O", "O", "O", "Ga", "Ga", "Ga", "O", "Ga", "O", "O", "O", "Ga", "Ga", "Ga", "Ga", "O", "O", "O", "O", "O", "O", "O", "O", "Ga", "Ga", "Ga", "Ga", "O", "O", "O", "O", "Ga", "Ga", "Ga", "Ga", "O", "O", "O", "O", "O", "O", "O", "O", "Ga", "Ga", "Ga", "Ga", "O", "O", "O", "O", "Ga", "Ga", "Ga", "Ga", "O", "O", "O", "O", "O", "O", "O", "O", "Ga", "Ga", "Ga", "Ga", "O", "O", "O", "O", "Ga", "Ga", "Ga", "Ga", "O", "O", "O", "O", "O", "O", "O", "O", "Ga", "Ga", "Ga", "Ga", "O", "O", "O", "O", "Ga", "Ga", "Ga", "Ga", "O", "O", "O", "O", "O", "O", "O", "O", "Ga", "Ga", "Ga", "Ga", "O", "O", "O", "O", "Ga", "Ga", "Ga", "Ga", "O", "O", "O", "O", "O", "O", "O", "O", "Ga", "Ga", "Ga", "Ga", "O", "O", "O", "O", "Ga", "Ga", "Ga", "Ga", "O", "O", "O", "O", "O", "O", "O", "O", "Ga", "Ga", "Ga", "Ga", "O", "O", "O", "O", "Ga", "Ga", "Ga", "Ga", "O", "O", "Ga", "O", "Ti", "O", "O", "Ti", "O", "O", "Ti", "O", "Ti", "Ti", "Ti", "Ti", "O", "Ti", "Ti", "Ti", "Al", "Al", "Al", "Al", "Al", "Al", "Al", "Al", "Al", "Al", "Ti", "Ti", "Ti", "Ti", "Ti", "Ti", "Ti", "Ti", "Ti", "Ti", "Al", "Al", "Al", "Al", "Al", "Al", "Al", "Al", "Al", "Al", "Ti", "Ti", "Ti", "Ti", "Ti", "Ti", "Ti", "Ti", "Ti", "Ti"], "cartesian_positions_angstrom": [[-3.642, -3.397, -15.201], [-3.708, -9.497, -15.178], [-1.27, -8.341, -15.074], [-1.27, -2.184, -15.086], [-2.512, -12.046, -15.007], [-2.445, -5.898, -14.98], [-4.941, -1.025, -14.99], [-0.135, -10.862, -14.967], [-4.966, -7.092, -14.943], [-0.088, -4.626, -14.924], [-2.157, -9.966, -12.978], [-5.321, -9.203, -12.954], [-5.034, -3.035, -12.919], [-2.066, -3.634, -12.86], [-0.915, -0.48, -12.634], [-0.696, -6.55, -12.612], [-3.838, -4.521, -12.564], [-3.93, -10.545, -12.561], [-3.984, -0.205, -12.45], [-3.582, -6.375, -12.402], [-1.059, -8.559, -11.964], [-3.351, -2.126, -11.942], [-0.538, -2.4, -11.907], [-4.333, -8.105, -11.717], [-1.376, -12.167, -10.845], [-0.17, -6.04, -10.843], [-4.444, -0.056, -10.637], [-3.141, -6.146, -10.593], [-3.286, -2.721, -10.151], [-1.274, -8.915, -10.116], [-0.27, -2.808, -10.072], [-1.79, -3.832, -10.075], [-4.332, -8.898, -10.046], [-2.819, -9.934, -10.031], [-4.784, -3.778, -10.014], [-5.846, -9.956, -9.97], [-5.981, -11.838, -9.542], [-4.681, -5.692, -9.527], [-1.619, -5.709, -9.519], [-2.922, -11.825, -9.519], [-0.031, -1.455, -8.859], [-1.494, -7.593, -8.857], [-2.999, -1.454, -8.85], [-4.596, -7.57, -8.799], [-0.051, -5.49, -8.19], [-1.476, -11.633, -8.178], [-4.514, -11.652, -8.139], [-3.074, -5.514, -8.121], [-1.494, -1.284, -7.409], [-0.024, -7.422, -7.406], [-4.528, -1.27, -7.401], [-3.073, -7.388, -7.39], [-3.061, -9.326, -7.215], [-1.5, -3.209, -7.222], [-4.542, -3.195, -7.209], [-0.014, -9.341, -7.181], [-1.54, -10.306, -6.814], [-6.058, -4.177, -6.813], [-4.571, -10.319, -6.804], [-3.024, -4.175, -6.808], [-4.592, -7.037, -6.269], [-3.008, -0.927, -6.281], [-1.538, -7.056, -6.284], [0.021, -0.925, -6.284], [-4.558, -10.778, -5.053], [-3.035, -4.636, -5.056], [-1.526, -10.774, -5.063], [0.002, -4.642, -5.063], [-4.557, -7.505, -4.484], [-3.038, -1.377, -4.484], [-1.519, -7.505, -4.484], [0.0, -1.377, -4.484], [-4.557, -2.371, -4.196], [-3.038, -8.498, -4.196], [-1.519, -2.371, -4.196], [0.0, -8.498, -4.196], [-4.557, -4.28, -3.866], [-3.038, -10.408, -3.866], [-1.519, -4.28, -3.866], [0.0, -10.408, -3.866], [-4.557, -6.171, -3.178], [-3.038, -0.043, -3.178], [-1.519, -6.171, -3.178], [0.0, -0.043, -3.178], [-4.557, -10.242, -2.462], [-3.038, -4.115, -2.462], [-1.519, -10.242, -2.462], [0.0, -4.115, -2.462], [-4.557, -12.133, -1.775], [-3.038, -6.005, -1.775], [-1.519, -12.133, -1.775], [0.0, -6.005, -1.775], [-4.557, -1.787, -1.445], [-3.038, -7.915, -1.445], [-1.519, -1.787, -1.445], [0.0, -7.915, -1.445], [-4.557, -8.908, -1.156], [-3.038, -2.78, -1.156], [-1.519, -8.908, -1.156], [0.0, -2.78, -1.156], [-4.557, -5.652, -0.616], [-3.038, -11.78, -0.616], [-1.519, -5.652, -0.616], [0.0, -11.78, -0.616], [-4.557, -9.376, 0.616], [-3.038, -3.248, 0.616], [-1.519, -9.376, 0.616], [0.0, -3.248, 0.616], [-4.557, -6.119, 1.156], [-3.038, -12.247, 1.156], [-1.519, -6.119, 1.156], [0.0, -12.247, 1.156], [-4.557, -0.985, 1.445], [-3.038, -7.113, 1.445], [-1.519, -0.985, 1.445], [0.0, -7.113, 1.445], [-4.557, -2.894, 1.775], [-3.038, -9.022, 1.775], [-1.519, -2.894, 1.775], [0.0, -9.022, 1.775], [-4.557, -4.785, 2.462], [-3.038, -10.913, 2.462], [-1.519, -4.785, 2.462], [0.0, -10.913, 2.462], [-4.557, -8.857, 3.178], [-3.038, -2.729, 3.178], [-1.519, -8.857, 3.178], [0.0, -2.729, 3.178], [-4.557, -10.747, 3.866], [-3.038, -4.619, 3.866], [-1.519, -10.747, 3.866], [0.0, -4.619, 3.866], [-4.557, -0.401, 4.196], [-3.038, -6.529, 4.196], [-1.519, -0.401, 4.196], [0.0, -6.529, 4.196], [-4.557, -7.522, 4.484], [-3.038, -1.394, 4.484], [-1.519, -7.522, 4.484], [0.0, -1.394, 4.484], [-4.554, -4.291, 5.057], [-3.041, -10.348, 5.052], [-1.519, -4.28, 5.051], [0.001, -10.335, 5.024], [-4.539, -7.947, 6.305], [-3.05, -1.851, 6.277], [-1.532, -7.946, 6.302], [0.005, -1.869, 6.25], [-0.013, -10.856, 6.754], [-1.505, -4.729, 6.804], [-4.547, -4.758, 6.809], [-3.032, -10.835, 6.808], [-1.522, -11.819, 7.07], [-6.075, -5.724, 7.202], [-4.565, -11.78, 7.16], [-3.016, -5.697, 7.257], [-0.008, -7.615, 7.402], [-1.515, -1.46, 7.395], [-4.572, -1.447, 7.4], [-3.017, -7.605, 7.47], [-0.025, -9.498, 8.078], [-1.501, -3.41, 8.122], [-4.557, -3.423, 8.128], [-3.001, -9.512, 8.201], [-0.018, -1.298, 8.708], [-3.036, -1.258, 8.808], [-4.473, -7.467, 8.914], [-1.517, -7.562, 9.007], [-4.609, -9.384, 9.254], [-3.059, -3.145, 9.338], [-6.084, -3.212, 9.582], [-1.452, -9.434, 9.683], [-1.442, -11.308, 9.804], [-4.427, -11.178, 9.924], [-6.023, -5.184, 10.006], [-2.962, -5.135, 10.226], [-6.023, -0.104, 10.146], [-1.445, -6.199, 10.269], [-4.501, -6.169, 10.274], [-2.874, -0.167, 10.425], [-1.658, -2.873, 10.6], [-5.836, -9.126, 10.736], [-4.726, -1.935, 11.325], [-2.781, -9.511, 11.409], [-4.477, -10.598, 11.861], [-1.399, -7.171, 11.91], [-4.508, -7.064, 11.943], [-2.629, -3.507, 12.108], [-4.378, -4.323, 12.286], [-1.032, -4.473, 12.552], [-5.96, -8.481, 12.666], [-0.116, -10.628, 12.746], [-3.063, -8.199, 12.889], [-0.27, -0.432, 13.047], [-3.212, -0.893, 13.14], [-2.017, -10.6, 13.154], [-1.533, -2.06, 13.337], [-5.708, -3.25, 13.363], [-1.179, -6.039, 13.479], [-4.431, -5.742, 13.475], [-3.887, -9.771, 15.217], [-1.484, -8.594, 15.276], [-5.185, -7.418, 15.389], [-1.416, -2.314, 15.368], [-4.99, -1.159, 15.376], [-3.779, -3.652, 15.42], [-2.561, -12.098, 15.495], [-0.19, -11.02, 15.483], [-2.75, -6.191, 15.55], [-0.104, -4.818, 15.574], [-0.775, -0.549, 17.548], [-4.445, -11.577, 17.512], [-2.027, -10.364, 17.527], [-5.636, -2.981, 17.489], [-3.187, -1.765, 17.441], [-0.866, -6.748, 17.483], [-4.451, -5.513, 17.538], [-2.008, -4.224, 17.515], [-5.679, -9.18, 17.461], [-3.284, -7.991, 17.542], [-2.628, -12.215, 19.637], [-0.19, -10.988, 19.646], [-3.86, -9.77, 19.642], [-1.403, -2.398, 19.612], [-5.042, -1.181, 19.63], [-2.632, -6.102, 19.619], [-0.193, -4.866, 19.605], [-3.841, -3.627, 19.601], [-1.414, -8.544, 19.631], [-5.079, -7.329, 19.63], [-0.83, -0.587, 21.748], [-4.44, -11.617, 21.758], [-2.014, -10.338, 21.71], [-5.663, -3.03, 21.75], [-3.257, -1.834, 21.765], [-0.805, -6.707, 21.742], [-4.436, -5.486, 21.726], [-2.013, -4.219, 21.666], [-5.659, -9.147, 21.793], [-3.241, -7.951, 21.771]]}, "structure_relaxed_in_r2scan": {"lattice_angstrom": [[-6.077, 0.0, 0.0], [0.0, -12.256, 0.0], [1.064, -2.638, 38.783]], "species": ["Al", "Al", "Al", "Al", "Al", "Al", "Al", "Al", "Al", "Al", "Ti", "Ti", "Ti", "Ti", "Ti", "Ti", "O", "O", "Ti", "Ti", "O", "O", "O", "O", "O", "O", "O", "O", "Ga", "Ga", "Ga", "O", "Ga", "O", "O", "O", "Ga", "Ga", "Ga", "Ga", "O", "O", "O", "O", "O", "O", "O", "O", "Ga", "Ga", "Ga", "Ga", "O", "O", "O", "O", "Ga", "Ga", "Ga", "Ga", "O", "O", "O", "O", "O", "O", "O", "O", "Ga", "Ga", "Ga", "Ga", "O", "O", "O", "O", "Ga", "Ga", "Ga", "Ga", "O", "O", "O", "O", "O", "O", "O", "O", "Ga", "Ga", "Ga", "Ga", "O", "O", "O", "O", "Ga", "Ga", "Ga", "Ga", "O", "O", "O", "O", "O", "O", "O", "O", "Ga", "Ga", "Ga", "Ga", "O", "O", "O", "O", "Ga", "Ga", "Ga", "Ga", "O", "O", "O", "O", "O", "O", "O", "O", "Ga", "Ga", "Ga", "Ga", "O", "O", "O", "O", "Ga", "Ga", "Ga", "Ga", "O", "O", "O", "O", "O", "O", "O", "O", "Ga", "Ga", "Ga", "Ga", "O", "O", "O", "O", "Ga", "Ga", "Ga", "Ga", "O", "O", "O", "O", "O", "O", "O", "O", "Ga", "Ga", "Ga", "Ga", "O", "O", "O", "O", "Ga", "Ga", "Ga", "Ga", "O", "O", "Ga", "O", "Ti", "O", "O", "Ti", "O", "O", "Ti", "O", "Ti", "Ti", "Ti", "Ti", "O", "Ti", "Ti", "Ti", "Al", "Al", "Al", "Al", "Al", "Al", "Al", "Al", "Al", "Al", "Ti", "Ti", "Ti", "Ti", "Ti", "Ti", "Ti", "Ti", "Ti", "Ti", "Al", "Al", "Al", "Al", "Al", "Al", "Al", "Al", "Al", "Al", "Ti", "Ti", "Ti", "Ti", "Ti", "Ti", "Ti", "Ti", "Ti", "Ti"], "cartesian_positions_angstrom": [[-3.621, -3.387, -15.202], [-3.686, -9.49, -15.179], [-1.227, -8.328, -15.048], [-1.235, -2.169, -15.066], [-2.492, -12.05, -14.996], [-2.425, -5.905, -14.981], [-4.892, -1.036, -15.005], [-0.095, -10.884, -14.949], [-4.896, -7.109, -14.943], [-0.042, -4.654, -14.902], [-2.11, -9.935, -13.039], [-5.284, -9.246, -12.944], [-4.969, -3.032, -12.94], [-1.984, -3.643, -12.912], [-0.825, -0.516, -12.651], [-0.679, -6.556, -12.636], [-3.73, -4.469, -12.518], [-3.83, -10.488, -12.468], [-4.063, -0.147, -12.48], [-3.576, -6.375, -12.454], [-1.033, -8.636, -11.944], [-3.416, -2.047, -11.917], [-0.499, -2.422, -11.902], [-4.391, -8.054, -11.695], [-1.358, -12.165, -10.808], [-0.218, -6.055, -10.768], [-4.451, 0.003, -10.606], [-3.183, -6.121, -10.572], [-3.293, -2.711, -10.169], [-1.292, -8.916, -10.104], [-0.26, -2.802, -10.07], [-1.795, -3.795, -10.019], [-4.344, -8.877, -10.05], [-2.837, -9.909, -9.904], [-4.783, -3.772, -9.94], [-5.854, -9.93, -9.884], [-5.975, -11.823, -9.543], [-4.745, -5.707, -9.59], [-1.667, -5.696, -9.53], [-2.894, -11.829, -9.571], [-0.028, -1.458, -8.826], [-1.513, -7.598, -8.818], [-3.018, -1.449, -8.828], [-4.599, -7.567, -8.763], [-0.05, -5.493, -8.149], [-1.491, -11.636, -8.143], [-4.537, -11.653, -8.09], [-3.053, -5.512, -8.076], [-1.499, -1.271, -7.417], [-0.03, -7.402, -7.411], [-4.532, -1.256, -7.412], [-3.076, -7.373, -7.398], [-3.074, -9.306, -7.115], [-1.493, -3.19, -7.149], [-4.536, -3.177, -7.13], [-0.029, -9.32, -7.102], [-1.554, -10.303, -6.814], [-6.051, -4.177, -6.815], [-4.587, -10.313, -6.801], [-3.016, -4.169, -6.805], [-4.594, -7.024, -6.245], [-3.012, -0.922, -6.261], [-1.539, -7.045, -6.257], [0.014, -0.922, -6.262], [-4.561, -10.764, -5.024], [-3.034, -4.619, -5.028], [-1.526, -10.762, -5.036], [0.003, -4.624, -5.037], [-4.557, -7.505, -4.484], [-3.038, -1.377, -4.484], [-1.519, -7.505, -4.484], [0.0, -1.377, -4.484], [-4.557, -2.371, -4.196], [-3.038, -8.498, -4.196], [-1.519, -2.371, -4.196], [0.0, -8.498, -4.196], [-4.557, -4.28, -3.866], [-3.038, -10.408, -3.866], [-1.519, -4.28, -3.866], [0.0, -10.408, -3.866], [-4.557, -6.171, -3.178], [-3.038, -0.043, -3.178], [-1.519, -6.171, -3.178], [0.0, -0.043, -3.178], [-4.557, -10.242, -2.462], [-3.038, -4.115, -2.462], [-1.519, -10.242, -2.462], [0.0, -4.115, -2.462], [-4.557, -12.133, -1.775], [-3.038, -6.005, -1.775], [-1.519, -12.133, -1.775], [0.0, -6.005, -1.775], [-4.557, -1.787, -1.445], [-3.038, -7.915, -1.445], [-1.519, -1.787, -1.445], [0.0, -7.915, -1.445], [-4.557, -8.908, -1.156], [-3.038, -2.78, -1.156], [-1.519, -8.908, -1.156], [0.0, -2.78, -1.156], [-4.557, -5.652, -0.616], [-3.038, -11.78, -0.616], [-1.519, -5.652, -0.616], [0.0, -11.78, -0.616], [-4.557, -9.376, 0.616], [-3.038, -3.248, 0.616], [-1.519, -9.376, 0.616], [0.0, -3.248, 0.616], [-4.557, -6.119, 1.156], [-3.038, -12.247, 1.156], [-1.519, -6.119, 1.156], [0.0, -12.247, 1.156], [-4.557, -0.985, 1.445], [-3.038, -7.113, 1.445], [-1.519, -0.985, 1.445], [0.0, -7.113, 1.445], [-4.557, -2.894, 1.775], [-3.038, -9.022, 1.775], [-1.519, -2.894, 1.775], [0.0, -9.022, 1.775], [-4.557, -4.785, 2.462], [-3.038, -10.913, 2.462], [-1.519, -4.785, 2.462], [0.0, -10.913, 2.462], [-4.557, -8.857, 3.178], [-3.038, -2.729, 3.178], [-1.519, -8.857, 3.178], [0.0, -2.729, 3.178], [-4.557, -10.747, 3.866], [-3.038, -4.619, 3.866], [-1.519, -10.747, 3.866], [0.0, -4.619, 3.866], [-4.557, -0.401, 4.196], [-3.038, -6.529, 4.196], [-1.519, -0.401, 4.196], [0.0, -6.529, 4.196], [-4.557, -7.522, 4.484], [-3.038, -1.394, 4.484], [-1.519, -7.522, 4.484], [0.0, -1.394, 4.484], [-4.558, -4.304, 5.035], [-3.044, -10.377, 5.034], [-1.517, -4.292, 5.024], [-0.0, -10.37, 5.003], [-4.545, -7.974, 6.267], [-3.052, -1.871, 6.252], [-1.539, -7.972, 6.277], [0.009, -1.88, 6.238], [-0.023, -10.887, 6.756], [-1.501, -4.755, 6.792], [-4.555, -4.769, 6.808], [-3.046, -10.849, 6.822], [-1.54, -11.85, 7.005], [-6.076, -5.761, 7.134], [-4.569, -11.82, 7.113], [-3.021, -5.736, 7.154], [-0.011, -7.661, 7.397], [-1.52, -1.485, 7.412], [-4.57, -1.482, 7.44], [-3.033, -7.647, 7.467], [-0.029, -9.526, 8.027], [-1.482, -3.43, 8.079], [-4.54, -3.444, 8.121], [-3.074, -9.529, 8.18], [-0.036, -1.293, 8.714], [-3.04, -1.325, 8.789], [-4.542, -7.493, 8.85], [-1.567, -7.582, 8.954], [-4.68, -9.428, 9.268], [-3.009, -3.285, 9.251], [-6.1, -3.178, 9.735], [-1.523, -9.412, 9.775], [-1.509, -11.281, 9.74], [-4.498, -11.196, 9.98], [-6.078, -5.181, 9.944], [-3.03, -5.196, 9.972], [-6.129, -0.092, 10.205], [-1.502, -6.198, 10.215], [-4.565, -6.179, 10.198], [-2.898, -0.182, 10.455], [-1.794, -2.952, 10.622], [-5.912, -9.055, 10.691], [-4.776, -1.801, 11.438], [-2.78, -9.45, 11.366], [-4.432, -10.581, 11.934], [-1.44, -7.109, 11.868], [-4.531, -6.979, 11.891], [-2.568, -3.416, 12.311], [-4.282, -4.213, 12.224], [-0.916, -4.417, 12.5], [-5.933, -8.445, 12.648], [-0.098, -10.62, 12.712], [-3.1, -8.16, 12.913], [-0.261, -0.385, 13.044], [-3.165, -0.8, 13.154], [-2.008, -10.555, 13.143], [-1.466, -2.029, 13.417], [-5.692, -3.225, 13.37], [-1.243, -5.964, 13.42], [-4.315, -5.679, 13.4], [-3.871, -9.753, 15.182], [-1.46, -8.566, 15.239], [-5.145, -7.377, 15.305], [-1.375, -2.314, 15.376], [-4.95, -1.115, 15.375], [-3.762, -3.64, 15.4], [-2.542, -12.037, 15.502], [-0.177, -10.992, 15.495], [-2.737, -6.182, 15.535], [-0.077, -4.819, 15.543], [-0.74, -0.528, 17.526], [-4.416, -11.52, 17.508], [-1.994, -10.342, 17.552], [-5.612, -2.971, 17.45], [-3.148, -1.724, 17.391], [-0.855, -6.742, 17.428], [-4.437, -5.52, 17.514], [-1.991, -4.216, 17.512], [-5.659, -9.139, 17.408], [-3.265, -7.986, 17.538], [-2.598, -12.207, 19.585], [-0.163, -10.967, 19.596], [-3.844, -9.744, 19.599], [-1.374, -2.375, 19.55], [-5.017, -1.167, 19.573], [-2.608, -6.094, 19.56], [-0.173, -4.86, 19.544], [-3.828, -3.604, 19.538], [-1.389, -8.519, 19.59], [-5.064, -7.318, 19.58], [-0.807, -0.572, 21.7], [-4.415, -11.598, 21.656], [-1.99, -10.333, 21.594], [-5.645, -3.014, 21.673], [-3.239, -1.814, 21.661], [-0.784, -6.684, 21.677], [-4.411, -5.464, 21.633], [-1.989, -4.206, 21.546], [-5.643, -9.129, 21.733], [-3.226, -7.928, 21.672]]}}, {"contact_face": "(001)", "contact_strains_percent": [5.0, -0.2], "area_angstrom2": 74.5, "formula": "Al27Ga64O106Ti35", "electron_barrier_eV": -0.11, "hole_barrier_eV": 4.3, "interface_energy_J_per_m2": -1.96, "k_mesh": [4, 2, 1], "largest_force_eV_per_angstrom": 0.059, "relaxation_settled": true, "thickest_mixed_layer_angstrom": 0.5, "contact_atoms": 62, "contact_atoms_over_3.6_angstrom_from_the_semiconductors": 30, "structure_from_the_learned_potential": {"lattice_angstrom": [[-1.519, 6.128, 0.0], [-12.153, 0.0, 0.0], [0.68, 2.52, 37.252]], "species": ["Al", "Al", "Al", "Al", "Al", "Al", "Al", "Al", "Al", "Ti", "O", "Ti", "Ti", "Ti", "Ti", "Ti", "Ti", "Ti", "Ti", "O", "O", "O", "O", "O", "O", "O", "O", "Ga", "O", "O", "O", "Ga", "Ga", "Ga", "O", "Ga", "Ga", "Ga", "Ga", "O", "O", "O", "O", "O", "O", "O", "O", "Ga", "Ga", "Ga", "Ga", "O", "O", "O", "O", "Ga", "Ga", "Ga", "Ga", "O", "O", "O", "O", "O", "O", "O", "O", "Ga", "Ga", "Ga", "Ga", "O", "O", "O", "O", "Ga", "Ga", "Ga", "Ga", "O", "O", "O", "O", "O", "O", "O", "O", "Ga", "Ga", "Ga", "Ga", "O", "O", "O", "O", "Ga", "Ga", "Ga", "Ga", "O", "O", "O", "O", "O", "O", "O", "O", "Ga", "Ga", "Ga", "Ga", "O", "O", "O", "O", "Ga", "Ga", "Ga", "Ga", "O", "O", "O", "O", "O", "O", "O", "O", "Ga", "Ga", "Ga", "Ga", "O", "O", "O", "O", "Ga", "Ga", "Ga", "Ga", "O", "O", "O", "O", "O", "O", "O", "O", "Ga", "Ga", "Ga", "Ga", "O", "O", "O", "O", "Ga", "Ga", "Ga", "Ga", "O", "O", "O", "O", "O", "O", "O", "O", "Ga", "Ga", "Ga", "Ga", "O", "Ga", "Ga", "O", "Ga", "O", "Ga", "O", "O", "O", "O", "O", "O", "O", "O", "O", "Ti", "Ti", "Ti", "Ti", "Ti", "Ti", "Ti", "Ti", "O", "Al", "Al", "Al", "Al", "Al", "Al", "Al", "Al", "Al", "Ti", "Ti", "Ti", "Ti", "Ti", "Ti", "Ti", "Ti", "Ti", "Al", "Al", "Al", "Al", "Al", "Al", "Al", "Al", "Al", "Ti", "Ti", "Ti", "Ti", "Ti", "Ti", "Ti", "Ti", "Ti"], "cartesian_positions_angstrom": [[-2.157, 1.647, -14.787], [-1.5, 4.466, -14.749], [-7.996, 3.096, -14.732], [-10.837, 3.809, -14.735], [-4.416, 5.114, -14.712], [-5.216, 2.383, -14.653], [-7.39, 5.845, -14.606], [-11.46, 1.024, -14.603], [-8.704, 0.404, -14.591], [-3.304, 3.325, -12.919], [-2.195, 1.627, -12.805], [-12.528, 2.751, -12.793], [-6.144, 4.162, -12.776], [-9.665, 2.25, -12.738], [-4.108, 0.668, -12.701], [-9.165, 4.912, -12.678], [-6.976, 1.425, -12.584], [-2.677, 5.963, -12.575], [-12.057, 5.497, -12.558], [-7.834, 3.505, -11.842], [-10.82, 3.794, -11.812], [-1.611, 4.128, -11.802], [-4.582, 3.992, -11.641], [-7.509, 0.094, -10.962], [-4.513, 0.146, -10.871], [-10.601, 0.034, -10.736], [-1.483, 0.029, -10.683], [-1.616, 3.408, -10.07], [-12.278, 2.302, -10.08], [-6.145, 2.251, -10.05], [-9.235, 2.235, -10.03], [-10.749, 3.293, -10.01], [-7.698, 3.242, -10.003], [-4.621, 3.268, -9.956], [-3.069, 2.31, -9.947], [-6.049, 0.355, -9.629], [-9.091, 0.359, -9.599], [-3.01, 0.399, -9.563], [-12.147, 0.41, -9.528], [-7.598, 4.667, -8.882], [-10.602, 4.674, -8.84], [-4.593, 4.681, -8.8], [-1.515, 4.686, -8.779], [-7.601, 0.605, -8.233], [-4.573, 0.612, -8.205], [-10.644, 0.618, -8.165], [-1.528, 0.616, -8.136], [-9.115, 4.857, -7.407], [-6.069, 4.861, -7.399], [-12.164, 4.875, -7.382], [-3.043, 4.875, -7.373], [-6.079, 2.915, -7.24], [-9.102, 2.92, -7.241], [-12.142, 2.937, -7.226], [-3.05, 2.94, -7.184], [-7.592, 1.918, -6.838], [-4.559, 1.926, -6.824], [-1.519, 1.961, -6.816], [-10.629, 1.944, -6.818], [-1.52, 5.225, -6.259], [-10.627, 5.213, -6.282], [-7.597, 5.207, -6.292], [-4.57, 5.228, -6.265], [-10.63, 1.494, -5.064], [-7.596, 1.485, -5.076], [-4.563, 1.483, -5.067], [-1.517, 1.499, -5.062], [-1.519, 4.751, -4.484], [-10.634, 4.751, -4.484], [-7.596, 4.751, -4.484], [-4.557, 4.751, -4.484], [-12.153, 3.757, -4.196], [-9.115, 3.757, -4.196], [-6.076, 3.757, -4.196], [-3.038, 3.757, -4.196], [-12.153, 1.848, -3.866], [-9.115, 1.848, -3.866], [-6.076, 1.848, -3.866], [-3.038, 1.848, -3.866], [-1.519, 6.085, -3.178], [-10.634, 6.085, -3.178], [-7.596, 6.085, -3.178], [-4.557, 6.085, -3.178], [-10.634, 2.013, -2.462], [-7.596, 2.013, -2.462], [-4.557, 2.013, -2.462], [-1.519, 2.013, -2.462], [-10.634, 0.123, -1.775], [-7.596, 0.123, -1.775], [-4.557, 0.123, -1.775], [-1.519, 0.123, -1.775], [-12.153, 4.341, -1.445], [-9.115, 4.341, -1.445], [-6.076, 4.341, -1.445], [-3.038, 4.341, -1.445], [-10.634, 3.348, -1.156], [-7.596, 3.348, -1.156], [-4.557, 3.348, -1.156], [-1.519, 3.348, -1.156], [-12.153, 0.476, -0.616], [-9.115, 0.476, -0.616], [-6.076, 0.476, -0.616], [-3.038, 0.476, -0.616], [-10.634, 2.88, 0.616], [-7.596, 2.88, 0.616], [-4.557, 2.88, 0.616], [-1.519, 2.88, 0.616], [-12.153, 0.008, 1.156], [-9.115, 0.008, 1.156], [-6.076, 0.008, 1.156], [-3.038, 0.008, 1.156], [-12.153, 5.143, 1.445], [-9.115, 5.143, 1.445], [-6.076, 5.143, 1.445], [-3.038, 5.143, 1.445], [-12.153, 3.233, 1.775], [-9.115, 3.233, 1.775], [-6.076, 3.233, 1.775], [-3.038, 3.233, 1.775], [-12.153, 1.343, 2.462], [-9.115, 1.343, 2.462], [-6.076, 1.343, 2.462], [-3.038, 1.343, 2.462], [-10.634, 3.399, 3.178], [-7.596, 3.399, 3.178], [-4.557, 3.399, 3.178], [-1.519, 3.399, 3.178], [-10.634, 1.509, 3.866], [-7.596, 1.509, 3.866], [-4.557, 1.509, 3.866], [-1.519, 1.509, 3.866], [-12.153, 5.727, 4.196], [-9.115, 5.727, 4.196], [-6.076, 5.727, 4.196], [-3.038, 5.727, 4.196], [-10.634, 4.734, 4.484], [-7.596, 4.734, 4.484], [-4.557, 4.734, 4.484], [-1.519, 4.734, 4.484], [-12.148, 1.868, 5.074], [-9.114, 1.87, 5.079], [-6.08, 1.862, 5.065], [-3.041, 1.862, 5.057], [-10.632, 4.277, 6.292], [-7.608, 4.265, 6.283], [-4.562, 4.261, 6.259], [-1.503, 4.275, 6.272], [-3.042, 1.399, 6.806], [-6.08, 1.413, 6.818], [-12.148, 1.424, 6.833], [-9.108, 1.44, 6.84], [-1.513, 0.426, 7.192], [-4.569, 0.419, 7.221], [-7.603, 0.433, 7.244], [-10.622, 0.455, 7.258], [-3.04, 4.622, 7.37], [-6.072, 4.61, 7.385], [-12.153, 4.646, 7.401], [-9.114, 4.624, 7.414], [-3.028, 2.751, 8.113], [-6.071, 2.738, 8.164], [-12.13, 2.751, 8.211], [-9.121, 2.734, 8.251], [-4.565, 4.811, 8.777], [-1.477, 4.834, 8.809], [-7.62, 4.791, 8.846], [-10.628, 4.806, 8.862], [-1.53, 2.972, 9.491], [-4.58, 2.96, 9.52], [-7.625, 2.971, 9.614], [-10.665, 2.993, 9.642], [-1.478, 1.098, 9.97], [-9.048, 0.086, 10.006], [-5.958, 0.058, 10.004], [-7.502, 1.084, 10.055], [-4.458, 6.127, 10.047], [-4.442, 1.082, 10.056], [-12.149, 0.033, 10.071], [-10.616, 1.083, 10.158], [-3.046, 3.348, 10.619], [-6.113, 3.233, 10.759], [-12.197, 3.332, 10.892], [-9.193, 3.218, 10.958], [-4.584, 5.322, 11.713], [-1.774, 5.48, 11.759], [-7.381, 5.649, 11.794], [-10.473, 5.836, 11.822], [-3.056, 3.977, 12.387], [-9.69, 1.778, 12.535], [-6.042, 3.989, 12.546], [-12.254, 5.059, 12.572], [-12.666, 2.44, 12.599], [-9.038, 4.51, 12.646], [-6.954, 1.088, 12.717], [-4.076, 0.609, 12.77], [-2.446, 1.914, 12.834], [-10.827, 3.497, 14.527], [-7.954, 2.876, 14.54], [-11.446, 0.819, 14.594], [-5.2, 2.271, 14.607], [-8.659, 0.142, 14.652], [-7.304, 5.591, 14.685], [-2.274, 1.546, 14.7], [-4.48, 4.938, 14.726], [-1.5, 4.216, 14.747], [-9.734, 1.856, 16.626], [-12.595, 2.495, 16.592], [-3.345, 3.25, 16.628], [-6.231, 3.898, 16.659], [-9.084, 4.564, 16.601], [-11.923, 5.256, 16.616], [-2.642, 5.94, 16.633], [-4.016, 0.543, 16.578], [-6.901, 1.185, 16.634], [-8.649, 0.15, 18.603], [-11.514, 0.818, 18.614], [-2.242, 1.516, 18.61], [-5.102, 2.203, 18.605], [-7.986, 2.888, 18.6], [-10.849, 3.556, 18.597], [-1.554, 4.229, 18.616], [-4.436, 4.939, 18.612], [-7.304, 5.621, 18.598], [-9.738, 1.88, 20.558], [-12.602, 2.522, 20.579], [-3.354, 3.209, 20.631], [-6.214, 3.904, 20.565], [-9.064, 4.581, 20.576], [-11.909, 5.245, 20.599], [-2.662, 5.914, 20.618], [-4.031, 0.504, 20.606], [-6.89, 1.208, 20.581]]}, "structure_relaxed_in_r2scan": {"lattice_angstrom": [[-1.519, 6.128, 0.0], [-12.153, 0.0, 0.0], [0.77, 2.616, 37.371]], "species": ["Al", "Al", "Al", "Al", "Al", "Al", "Al", "Al", "Al", "Ti", "O", "Ti", "Ti", "Ti", "Ti", "Ti", "Ti", "Ti", "Ti", "O", "O", "O", "O", "O", "O", "O", "O", "Ga", "O", "O", "O", "Ga", "Ga", "Ga", "O", "Ga", "Ga", "Ga", "Ga", "O", "O", "O", "O", "O", "O", "O", "O", "Ga", "Ga", "Ga", "Ga", "O", "O", "O", "O", "Ga", "Ga", "Ga", "Ga", "O", "O", "O", "O", "O", "O", "O", "O", "Ga", "Ga", "Ga", "Ga", "O", "O", "O", "O", "Ga", "Ga", "Ga", "Ga", "O", "O", "O", "O", "O", "O", "O", "O", "Ga", "Ga", "Ga", "Ga", "O", "O", "O", "O", "Ga", "Ga", "Ga", "Ga", "O", "O", "O", "O", "O", "O", "O", "O", "Ga", "Ga", "Ga", "Ga", "O", "O", "O", "O", "Ga", "Ga", "Ga", "Ga", "O", "O", "O", "O", "O", "O", "O", "O", "Ga", "Ga", "Ga", "Ga", "O", "O", "O", "O", "Ga", "Ga", "Ga", "Ga", "O", "O", "O", "O", "O", "O", "O", "O", "Ga", "Ga", "Ga", "Ga", "O", "O", "O", "O", "Ga", "Ga", "Ga", "Ga", "O", "O", "O", "O", "O", "O", "O", "O", "Ga", "Ga", "Ga", "Ga", "O", "Ga", "Ga", "O", "Ga", "O", "Ga", "O", "O", "O", "O", "O", "O", "O", "O", "O", "Ti", "Ti", "Ti", "Ti", "Ti", "Ti", "Ti", "Ti", "O", "Al", "Al", "Al", "Al", "Al", "Al", "Al", "Al", "Al", "Ti", "Ti", "Ti", "Ti", "Ti", "Ti", "Ti", "Ti", "Ti", "Al", "Al", "Al", "Al", "Al", "Al", "Al", "Al", "Al", "Ti", "Ti", "Ti", "Ti", "Ti", "Ti", "Ti", "Ti", "Ti"], "cartesian_positions_angstrom": [[-2.176, 1.67, -14.821], [-1.501, 4.452, -14.781], [-8.017, 3.113, -14.802], [-10.849, 3.813, -14.798], [-4.415, 5.098, -14.76], [-5.185, 2.382, -14.716], [-7.403, 5.84, -14.697], [-11.476, 1.022, -14.692], [-8.697, 0.389, -14.682], [-3.345, 3.34, -12.895], [-2.204, 1.632, -12.89], [-12.524, 2.776, -12.834], [-6.196, 4.129, -12.891], [-9.698, 2.243, -12.852], [-4.116, 0.635, -12.732], [-9.124, 4.89, -12.739], [-7.022, 1.408, -12.691], [-2.66, 5.962, -12.624], [-12.034, 5.514, -12.625], [-7.806, 3.492, -11.788], [-10.789, 3.772, -11.798], [-1.607, 4.103, -11.765], [-4.666, 3.954, -11.632], [-7.513, 0.131, -10.911], [-4.496, 0.223, -10.837], [-10.586, 0.042, -10.73], [-1.469, 0.062, -10.694], [-1.586, 3.406, -10.053], [-12.249, 2.31, -10.01], [-6.128, 2.273, -9.876], [-9.207, 2.253, -9.889], [-10.713, 3.297, -10.019], [-7.672, 3.246, -9.982], [-4.609, 3.281, -9.952], [-3.051, 2.332, -9.893], [-6.032, 0.369, -9.646], [-9.054, 0.356, -9.647], [-2.992, 0.413, -9.585], [-12.116, 0.411, -9.565], [-7.586, 4.684, -8.848], [-10.604, 4.678, -8.818], [-4.576, 4.694, -8.776], [-1.515, 4.694, -8.756], [-7.601, 0.596, -8.171], [-4.561, 0.613, -8.154], [-10.658, 0.616, -8.124], [-1.528, 0.625, -8.113], [-9.114, 4.878, -7.406], [-6.068, 4.885, -7.399], [-12.161, 4.898, -7.391], [-3.042, 4.897, -7.383], [-6.078, 2.944, -7.132], [-9.101, 2.946, -7.142], [-12.144, 2.958, -7.155], [-3.048, 2.96, -7.116], [-7.591, 1.924, -6.831], [-4.558, 1.936, -6.82], [-1.519, 1.968, -6.818], [-10.63, 1.95, -6.82], [-1.521, 5.234, -6.238], [-10.631, 5.224, -6.257], [-7.596, 5.222, -6.264], [-4.564, 5.24, -6.242], [-10.632, 1.51, -5.038], [-7.595, 1.497, -5.043], [-4.56, 1.498, -5.037], [-1.516, 1.515, -5.038], [-1.519, 4.751, -4.484], [-10.634, 4.751, -4.484], [-7.596, 4.751, -4.484], [-4.557, 4.751, -4.484], [-12.153, 3.757, -4.196], [-9.115, 3.757, -4.196], [-6.076, 3.757, -4.196], [-3.038, 3.757, -4.196], [-12.153, 1.848, -3.866], [-9.115, 1.848, -3.866], [-6.076, 1.848, -3.866], [-3.038, 1.848, -3.866], [-1.519, 6.085, -3.178], [-10.634, 6.085, -3.178], [-7.596, 6.085, -3.178], [-4.557, 6.085, -3.178], [-10.634, 2.013, -2.462], [-7.596, 2.013, -2.462], [-4.557, 2.013, -2.462], [-1.519, 2.013, -2.462], [-10.634, 0.123, -1.775], [-7.596, 0.123, -1.775], [-4.557, 0.123, -1.775], [-1.519, 0.123, -1.775], [-12.153, 4.341, -1.445], [-9.115, 4.341, -1.445], [-6.076, 4.341, -1.445], [-3.038, 4.341, -1.445], [-10.634, 3.348, -1.156], [-7.596, 3.348, -1.156], [-4.557, 3.348, -1.156], [-1.519, 3.348, -1.156], [-12.153, 0.476, -0.616], [-9.115, 0.476, -0.616], [-6.076, 0.476, -0.616], [-3.038, 0.476, -0.616], [-10.634, 2.88, 0.616], [-7.596, 2.88, 0.616], [-4.557, 2.88, 0.616], [-1.519, 2.88, 0.616], [-12.153, 0.008, 1.156], [-9.115, 0.008, 1.156], [-6.076, 0.008, 1.156], [-3.038, 0.008, 1.156], [-12.153, 5.143, 1.445], [-9.115, 5.143, 1.445], [-6.076, 5.143, 1.445], [-3.038, 5.143, 1.445], [-12.153, 3.233, 1.775], [-9.115, 3.233, 1.775], [-6.076, 3.233, 1.775], [-3.038, 3.233, 1.775], [-12.153, 1.343, 2.462], [-9.115, 1.343, 2.462], [-6.076, 1.343, 2.462], [-3.038, 1.343, 2.462], [-10.634, 3.399, 3.178], [-7.596, 3.399, 3.178], [-4.557, 3.399, 3.178], [-1.519, 3.399, 3.178], [-10.634, 1.509, 3.866], [-7.596, 1.509, 3.866], [-4.557, 1.509, 3.866], [-1.519, 1.509, 3.866], [-12.153, 5.727, 4.196], [-9.115, 5.727, 4.196], [-6.076, 5.727, 4.196], [-3.038, 5.727, 4.196], [-10.634, 4.734, 4.484], [-7.596, 4.734, 4.484], [-4.557, 4.734, 4.484], [-1.519, 4.734, 4.484], [-12.153, 1.842, 5.043], [-9.118, 1.845, 5.044], [-6.083, 1.839, 5.038], [-3.044, 1.839, 5.031], [-10.652, 4.237, 6.252], [-7.621, 4.225, 6.247], [-4.577, 4.225, 6.232], [-1.527, 4.236, 6.241], [-3.059, 1.364, 6.804], [-6.095, 1.376, 6.814], [-12.17, 1.376, 6.822], [-9.128, 1.391, 6.823], [-1.535, 0.361, 7.094], [-4.584, 0.36, 7.121], [-7.618, 0.369, 7.132], [-10.643, 0.383, 7.144], [-3.061, 4.56, 7.382], [-6.095, 4.549, 7.384], [-12.181, 4.572, 7.4], [-9.139, 4.557, 7.4], [-3.057, 2.712, 8.084], [-6.102, 2.703, 8.127], [-12.18, 2.71, 8.145], [-9.158, 2.701, 8.175], [-4.613, 4.75, 8.762], [-1.538, 4.769, 8.793], [-7.656, 4.739, 8.811], [-10.67, 4.74, 8.817], [-1.598, 2.91, 9.537], [-4.653, 2.917, 9.579], [-7.688, 2.937, 9.657], [-10.712, 2.917, 9.629], [-1.583, 1.011, 9.826], [-9.146, 0.039, 9.954], [-6.079, 0.02, 9.981], [-7.614, 1.028, 9.878], [-4.577, 6.095, 10.013], [-4.557, 1.019, 9.897], [-12.243, -0.001, 10.053], [-10.705, 1.004, 9.944], [-3.119, 3.252, 10.659], [-6.169, 3.15, 10.795], [-12.246, 3.149, 10.817], [-9.225, 3.132, 10.905], [-4.63, 5.355, 11.69], [-1.77, 5.44, 11.728], [-7.532, 5.63, 11.73], [-10.613, 5.75, 11.729], [-3.085, 3.972, 12.469], [-9.533, 1.883, 12.636], [-6.051, 4.058, 12.625], [-12.286, 5.262, 12.676], [-12.528, 2.629, 12.694], [-9.116, 4.655, 12.708], [-6.719, 1.184, 12.799], [-3.809, 0.662, 12.894], [-2.238, 1.941, 12.929], [-10.764, 3.628, 14.631], [-7.865, 2.99, 14.61], [-11.357, 0.926, 14.702], [-5.061, 2.388, 14.667], [-8.544, 0.247, 14.71], [-7.196, 5.696, 14.731], [-2.113, 1.644, 14.797], [-4.379, 5.04, 14.781], [-1.47, 4.361, 14.833], [-9.644, 1.946, 16.68], [-12.504, 2.607, 16.631], [-3.248, 3.354, 16.67], [-6.136, 4.009, 16.697], [-9.003, 4.664, 16.654], [-11.842, 5.359, 16.711], [-2.548, 6.052, 16.76], [-3.906, 0.664, 16.622], [-6.796, 1.289, 16.678], [-8.554, 0.248, 18.662], [-11.422, 0.93, 18.687], [-2.162, 1.627, 18.688], [-5.01, 2.311, 18.666], [-7.9, 2.994, 18.652], [-10.756, 3.65, 18.664], [-1.457, 4.311, 18.689], [-4.356, 5.036, 18.675], [-7.216, 5.72, 18.65], [-9.653, 1.976, 20.612], [-12.521, 2.611, 20.688], [-3.264, 3.305, 20.712], [-6.122, 4.01, 20.62], [-8.971, 4.678, 20.652], [-11.826, 5.337, 20.677], [-2.575, 6.014, 20.675], [-3.952, 0.612, 20.672], [-6.806, 1.314, 20.607]]}}, {"contact_face": "(201)", "contact_strains_percent": [2.8, 0.7], "area_angstrom2": 55.9, "formula": "Al24Ga47O79Ti21", "electron_barrier_eV": -0.18, "hole_barrier_eV": 4.37, "interface_energy_J_per_m2": -1.86, "rough_electron_barriers_at_the_semiconductors_upper_and_lower_faces_from_the_field_in_its_middle_eV": [-0.53, 0.17], "k_mesh": [4, 4, 1], "largest_force_eV_per_angstrom": 0.058, "relaxation_settled": true, "thickest_mixed_layer_angstrom": 1.3, "contact_atoms": 45, "contact_atoms_over_3.6_angstrom_from_the_semiconductors": 23, "structure_from_the_learned_potential": {"lattice_angstrom": [[4.557, 6.128, 0.0], [-4.557, 6.128, 0.0], [1.225, -3.877, 37.24]], "species": ["Ti", "Ti", "Ti", "Al", "Al", "Al", "Ti", "Ti", "Ti", "O", "Al", "Al", "O", "O", "O", "Al", "O", "O", "O", "Ga", "O", "Ga", "O", "Ga", "Ga", "Ga", "O", "O", "O", "O", "O", "O", "Ga", "Ga", "Ga", "O", "O", "O", "Ga", "Ga", "Ga", "O", "O", "O", "O", "O", "O", "Ga", "Ga", "Ga", "O", "O", "O", "Ga", "Ga", "Ga", "O", "O", "O", "O", "O", "O", "Ga", "Ga", "Ga", "O", "O", "O", "Ga", "Ga", "Ga", "O", "O", "O", "O", "O", "O", "Ga", "Ga", "Ga", "O", "O", "O", "Ga", "Ga", "Ga", "O", "O", "O", "O", "O", "O", "Ga", "Ga", "Ga", "O", "O", "O", "Ga", "Ga", "Ga", "O", "O", "O", "O", "O", "O", "Ga", "Ga", "Ga", "O", "O", "O", "Ga", "Ga", "Ga", "O", "O", "O", "O", "O", "O", "Ga", "Ga", "Ga", "O", "O", "O", "Ga", "Ga", "Ga", "O", "O", "O", "O", "O", "O", "Al", "Al", "Al", "O", "Ti", "Ti", "Ti", "Al", "Al", "Al", "Ti", "Ti", "Ti", "Al", "Al", "Al", "Ti", "Ti", "Ti", "Al", "Al", "Al", "Ti", "Ti", "Ti", "Al", "Al", "Al", "Ti", "Ti", "Ti", "Al", "Al", "Al"], "cartesian_positions_angstrom": [[-2.055, 8.74, -14.939], [-2.018, 4.858, -14.93], [2.54, 6.704, -14.904], [0.872, 8.82, -14.285], [0.765, 4.734, -14.206], [-3.968, 6.729, -14.157], [-1.112, 2.932, -13.277], [-1.059, 10.442, -13.169], [-0.758, 6.956, -13.043], [-1.942, 8.54, -12.682], [1.979, 6.566, -12.279], [-2.869, 5.021, -12.228], [-1.596, 3.871, -11.681], [0.187, 10.294, -11.668], [0.289, 6.586, -11.548], [-2.852, 8.174, -11.17], [-2.863, 6.334, -10.867], [2.923, 6.248, -10.776], [0.175, 2.187, -10.254], [0.027, 9.376, -10.079], [-1.49, 8.347, -10.03], [-1.338, 3.216, -9.994], [1.594, 8.422, -9.837], [-0.065, 0.339, -9.605], [1.613, 6.548, -9.375], [-1.557, 6.577, -9.31], [-1.432, 4.692, -8.892], [0.032, 10.796, -8.88], [1.508, 4.774, -8.774], [-0.012, 6.812, -8.2], [3.144, 6.791, -8.153], [-3.07, 6.704, -8.15], [2.988, 4.818, -7.456], [0.072, 4.823, -7.446], [-3.057, 4.831, -7.365], [-0.005, 2.906, -7.255], [-1.522, 9.028, -7.218], [1.534, 9.047, -7.162], [-3.05, 8.08, -6.83], [3.058, 8.076, -6.777], [-0.0, 8.1, -6.783], [-1.492, 5.181, -6.308], [-0.034, 11.289, -6.293], [1.527, 5.246, -6.25], [3.043, 7.606, -5.041], [-0.002, 7.605, -5.05], [-3.043, 7.613, -5.074], [-1.519, 4.751, -4.484], [0.0, 10.878, -4.484], [1.519, 4.751, -4.484], [-1.519, 9.885, -4.196], [0.0, 3.757, -4.196], [1.519, 9.885, -4.196], [-1.519, 7.976, -3.866], [0.0, 1.848, -3.866], [1.519, 7.976, -3.866], [-1.519, 6.085, -3.178], [0.0, 12.213, -3.178], [1.519, 6.085, -3.178], [3.038, 8.141, -2.462], [0.0, 8.141, -2.462], [-3.038, 8.141, -2.462], [3.038, 6.251, -1.775], [0.0, 6.251, -1.775], [-3.038, 6.251, -1.775], [3.038, 4.341, -1.445], [0.0, 4.341, -1.445], [-3.038, 4.341, -1.445], [-1.519, 3.348, -1.156], [0.0, 9.476, -1.156], [1.519, 3.348, -1.156], [-1.519, 6.604, -0.616], [0.0, 0.476, -0.616], [1.519, 6.604, -0.616], [-1.519, 2.88, 0.616], [0.0, 9.008, 0.616], [1.519, 2.88, 0.616], [-1.519, 6.136, 1.156], [0.0, 0.008, 1.156], [1.519, 6.136, 1.156], [3.038, 5.143, 1.445], [0.0, 5.143, 1.445], [-3.038, 5.143, 1.445], [-1.519, 9.361, 1.775], [0.0, 3.233, 1.775], [1.519, 9.361, 1.775], [-1.519, 7.471, 2.462], [0.0, 1.343, 2.462], [1.519, 7.471, 2.462], [-1.519, 3.399, 3.178], [0.0, 9.527, 3.178], [1.519, 3.399, 3.178], [3.038, 7.636, 3.866], [0.0, 7.636, 3.866], [-3.038, 7.636, 3.866], [3.038, 5.727, 4.196], [0.0, 5.727, 4.196], [-3.038, 5.727, 4.196], [-1.519, 4.734, 4.484], [0.0, 10.861, 4.484], [1.519, 4.734, 4.484], [-1.516, 7.998, 5.081], [-0.0, 1.883, 5.046], [1.52, 8.007, 5.058], [-1.519, 4.302, 6.285], [-0.006, 10.407, 6.292], [1.519, 4.274, 6.295], [-0.009, 1.389, 6.774], [1.53, 7.546, 6.803], [-1.507, 7.517, 6.826], [-3.041, 6.55, 7.186], [3.035, 6.556, 7.19], [0.019, 6.563, 7.232], [-3.03, 4.631, 7.404], [-0.013, 4.632, 7.409], [3.037, 4.649, 7.414], [-0.042, 2.722, 8.108], [1.536, 8.894, 8.129], [-1.505, 8.846, 8.25], [1.555, 4.754, 8.862], [-0.069, 10.922, 8.867], [-1.459, 4.791, 8.902], [1.42, 2.831, 9.342], [0.12, 9.038, 9.445], [-1.496, 2.985, 9.707], [-3.016, 7.142, 9.863], [2.95, 7.185, 9.97], [-0.034, 7.227, 10.017], [-0.043, 0.103, 10.038], [1.447, 6.115, 10.097], [-1.516, 6.156, 10.179], [1.454, 9.487, 10.735], [0.162, 3.124, 10.751], [-1.662, 9.198, 11.732], [0.063, 11.734, 11.753], [1.119, 5.413, 11.788], [-1.709, 5.382, 11.832], [-3.196, 4.421, 12.216], [1.191, 3.436, 12.229], [1.513, 6.877, 12.916], [0.995, 1.84, 13.27], [-0.668, 8.927, 13.305], [4.186, 6.599, 13.33], [-0.572, 5.199, 13.415], [2.309, 9.01, 14.305], [-2.393, 6.958, 14.446], [2.252, 4.902, 14.511], [0.432, 2.952, 14.988], [0.455, 10.943, 15.152], [0.309, 6.996, 15.278], [-1.506, 9.009, 16.097], [3.121, 6.971, 16.028], [-1.455, 4.898, 16.09], [-3.337, 6.98, 16.984], [1.209, 4.931, 17.036], [1.224, 8.998, 16.98], [-0.626, 11.057, 17.803], [-0.612, 2.88, 17.788], [-0.648, 6.968, 17.861], [-2.479, 9.016, 18.736], [2.087, 6.986, 18.707], [-2.493, 4.908, 18.722], [0.234, 0.864, 19.613], [0.23, 4.922, 19.639], [0.218, 9.001, 19.638], [2.975, 4.941, 20.416], [-1.625, 2.898, 20.474], [-1.618, 6.947, 20.448], [1.112, 2.904, 21.387], [1.051, 6.943, 21.386], [-3.505, 4.948, 21.356]]}, "structure_relaxed_in_r2scan": {"lattice_angstrom": [[4.557, 6.128, 0.0], [-4.557, 6.128, 0.0], [1.139, -3.894, 37.198]], "species": ["Ti", "Ti", "Ti", "Al", "Al", "Al", "Ti", "Ti", "Ti", "O", "Al", "Al", "O", "O", "O", "Al", "O", "O", "O", "Ga", "O", "Ga", "O", "Ga", "Ga", "Ga", "O", "O", "O", "O", "O", "O", "Ga", "Ga", "Ga", "O", "O", "O", "Ga", "Ga", "Ga", "O", "O", "O", "O", "O", "O", "Ga", "Ga", "Ga", "O", "O", "O", "Ga", "Ga", "Ga", "O", "O", "O", "O", "O", "O", "Ga", "Ga", "Ga", "O", "O", "O", "Ga", "Ga", "Ga", "O", "O", "O", "O", "O", "O", "Ga", "Ga", "Ga", "O", "O", "O", "Ga", "Ga", "Ga", "O", "O", "O", "O", "O", "O", "Ga", "Ga", "Ga", "O", "O", "O", "Ga", "Ga", "Ga", "O", "O", "O", "O", "O", "O", "Ga", "Ga", "Ga", "O", "O", "O", "Ga", "Ga", "Ga", "O", "O", "O", "O", "O", "O", "Ga", "Ga", "Ga", "O", "O", "O", "Ga", "Ga", "Ga", "O", "O", "O", "O", "O", "O", "Al", "Al", "Al", "O", "Ti", "Ti", "Ti", "Al", "Al", "Al", "Ti", "Ti", "Ti", "Al", "Al", "Al", "Ti", "Ti", "Ti", "Al", "Al", "Al", "Ti", "Ti", "Ti", "Al", "Al", "Al", "Ti", "Ti", "Ti", "Al", "Al", "Al"], "cartesian_positions_angstrom": [[-1.908, 8.677, -14.862], [-1.917, 4.856, -14.843], [2.628, 6.683, -14.859], [1.028, 8.782, -14.219], [0.885, 4.686, -14.102], [-3.884, 6.763, -13.999], [-0.914, 2.909, -13.141], [-0.97, 10.364, -13.154], [-0.54, 6.901, -12.942], [-1.657, 8.459, -12.669], [2.13, 6.541, -12.258], [-2.824, 4.978, -12.156], [-1.559, 3.838, -11.592], [0.215, 10.294, -11.601], [0.48, 6.534, -11.346], [-2.967, 8.161, -11.368], [-2.866, 6.316, -10.826], [2.994, 6.262, -10.722], [0.189, 2.183, -10.123], [-0.027, 9.359, -10.052], [-1.57, 8.368, -10.082], [-1.339, 3.19, -9.911], [1.566, 8.451, -9.719], [-0.062, 0.36, -9.569], [1.524, 6.533, -9.512], [-1.62, 6.63, -9.327], [-1.48, 4.705, -8.829], [0.007, 10.794, -8.826], [1.468, 4.809, -8.754], [-0.078, 6.827, -8.182], [3.108, 6.781, -8.118], [-3.081, 6.714, -8.093], [2.967, 4.867, -7.477], [0.038, 4.864, -7.452], [-3.066, 4.839, -7.371], [-0.032, 2.941, -7.169], [-1.544, 9.072, -7.16], [1.517, 9.068, -7.054], [-3.069, 8.108, -6.832], [3.034, 8.063, -6.782], [-0.025, 8.11, -6.795], [-1.51, 5.208, -6.268], [-0.04, 11.311, -6.263], [1.505, 5.261, -6.228], [3.041, 7.62, -5.014], [-0.008, 7.628, -5.032], [-3.046, 7.641, -5.049], [-1.519, 4.751, -4.484], [0.0, 10.878, -4.484], [1.519, 4.751, -4.484], [-1.519, 9.885, -4.196], [0.0, 3.757, -4.196], [1.519, 9.885, -4.196], [-1.519, 7.976, -3.866], [0.0, 1.848, -3.866], [1.519, 7.976, -3.866], [-1.519, 6.085, -3.178], [0.0, 12.213, -3.178], [1.519, 6.085, -3.178], [3.038, 8.141, -2.462], [0.0, 8.141, -2.462], [-3.038, 8.141, -2.462], [3.038, 6.251, -1.775], [0.0, 6.251, -1.775], [-3.038, 6.251, -1.775], [3.038, 4.341, -1.445], [0.0, 4.341, -1.445], [-3.038, 4.341, -1.445], [-1.519, 3.348, -1.156], [0.0, 9.476, -1.156], [1.519, 3.348, -1.156], [-1.519, 6.604, -0.616], [0.0, 0.476, -0.616], [1.519, 6.604, -0.616], [-1.519, 2.88, 0.616], [0.0, 9.008, 0.616], [1.519, 2.88, 0.616], [-1.519, 6.136, 1.156], [0.0, 0.008, 1.156], [1.519, 6.136, 1.156], [3.038, 5.143, 1.445], [0.0, 5.143, 1.445], [-3.038, 5.143, 1.445], [-1.519, 9.361, 1.775], [0.0, 3.233, 1.775], [1.519, 9.361, 1.775], [-1.519, 7.471, 2.462], [0.0, 1.343, 2.462], [1.519, 7.471, 2.462], [-1.519, 3.399, 3.178], [0.0, 9.527, 3.178], [1.519, 3.399, 3.178], [3.038, 7.636, 3.866], [0.0, 7.636, 3.866], [-3.038, 7.636, 3.866], [3.038, 5.727, 4.196], [0.0, 5.727, 4.196], [-3.038, 5.727, 4.196], [-1.519, 4.734, 4.484], [0.0, 10.861, 4.484], [1.519, 4.734, 4.484], [-1.517, 7.988, 5.05], [-0.0, 1.872, 5.02], [1.52, 7.992, 5.035], [-1.518, 4.287, 6.268], [-0.005, 10.408, 6.271], [1.524, 4.282, 6.276], [-0.0, 1.402, 6.779], [1.524, 7.558, 6.812], [-1.509, 7.532, 6.826], [-3.035, 6.538, 7.114], [3.037, 6.561, 7.133], [0.013, 6.554, 7.17], [-3.027, 4.626, 7.413], [-0.013, 4.626, 7.416], [3.041, 4.656, 7.417], [-0.008, 2.736, 8.088], [1.513, 8.901, 8.119], [-1.503, 8.871, 8.216], [1.554, 4.778, 8.85], [-0.062, 10.944, 8.839], [-1.463, 4.792, 8.88], [1.443, 2.848, 9.359], [0.107, 9.057, 9.465], [-1.499, 3.007, 9.762], [-3.007, 7.14, 9.788], [2.95, 7.202, 9.926], [-0.036, 7.228, 9.96], [-0.039, 0.127, 10.028], [1.451, 6.132, 10.109], [-1.516, 6.167, 10.177], [1.441, 9.511, 10.73], [0.166, 3.108, 10.742], [-1.673, 9.21, 11.66], [0.075, 11.776, 11.725], [1.065, 5.424, 11.777], [-1.712, 5.365, 11.797], [-3.217, 4.454, 12.234], [1.196, 3.418, 12.225], [1.495, 6.835, 12.941], [1.05, 1.829, 13.258], [-0.696, 8.936, 13.294], [4.172, 6.611, 13.343], [-0.571, 5.168, 13.389], [2.271, 8.983, 14.281], [-2.401, 6.922, 14.429], [2.247, 4.891, 14.517], [0.416, 2.912, 14.957], [0.443, 10.937, 15.131], [0.247, 6.966, 15.267], [-1.529, 8.982, 16.091], [3.093, 6.956, 16.032], [-1.486, 4.872, 16.086], [-3.324, 6.954, 16.984], [1.195, 4.893, 17.04], [1.193, 8.966, 16.965], [-0.628, 11.035, 17.817], [-0.62, 2.847, 17.814], [-0.644, 6.919, 17.877], [-2.455, 8.976, 18.742], [2.078, 6.959, 18.723], [-2.493, 4.874, 18.742], [0.238, 0.839, 19.637], [0.251, 4.884, 19.648], [0.231, 8.974, 19.648], [2.996, 4.912, 20.444], [-1.626, 2.879, 20.535], [-1.595, 6.914, 20.486], [1.137, 2.867, 21.419], [1.095, 6.904, 21.4], [-3.484, 4.915, 21.401]]}}], "notes_on_the_results": {"notes": ["in cells 1, 2, 3 and 4 one or more of the contact's atoms have at least four O neighbours, as in their oxide, which the mixed layer's thickness can miss; the barrier is that of this reacted interface", "in cells 1, 2, 3 and 4 the two interfaces together hold much more O than the semiconductor's formula gives, as the search could add and remove atoms; a real contact with less O to draw on could have another barrier", "at electron barriers under 0.31 eV the Fermi level is inside r²SCAN's own conduction band, whose electrons may hold the barrier up", "a negative interface energy may mean that the two crystals gain by reacting, or may come from where a free chemical potential was put in its range. The barrier is that of the arrangements found, and another search could give a different one", "the search could add or remove atoms at the chemical potentials given, as if from a reservoir, and the interface energy includes what that gained; had the two crystals been their only source, with pure elements left over, the same cells would give 0.23 J/m², or less if those elements reacted in turn", "the valence edge is the highest level on the k-mesh, without spin–orbit coupling, so the gap and the hole barrier may be a little over this method's converged values"]}, "run_times": ["structure search with the learned potential PET-MAD, 4 runs (171 to 240 atoms): 760 to 1,776 s each on 16 vCPUs (AMD EPYC, Intel Xeon).", "r²SCAN relaxation, 4 runs (171 to 240 atoms): 233 to 956 s each on 16 vCPUs (AMD EPYC, Intel Xeon).", "r²SCAN single point (176 atoms): 670 s on 16 vCPUs (AMD EPYC).", "r²SCAN single point, 3 runs (171 to 240 atoms): 148 to 185 s each on 16 vCPUs (AMD EPYC)."]}